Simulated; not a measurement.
{"formula": "Pt3P2S8", "space_group": "P-3m1", "property": "orbital make-up of the electronic states", "method": {"name": "r²SCAN+rVV10, with Löwdin's projections of the states", "program": "our DFT code", "known_error": "In our tests on 61 crystals, our DFT code and VASP agreed within 0.05 eV on a centre and 1 point on a share nine times in ten, but another choice of orbitals often changes a share by 10 to 60% of itself, and typically moves a centre by 0.1 eV, or by 0.3 for an early metal's d and 0.7 for a metal's p."}, "notes": ["Our DFT code projects the states on free atoms' orbitals, made orthogonal by Löwdin's method, and our own script averages over energy, so counts and shares are approximate.", "A shell's centre is the mean energy of the middle 80% of its filled states, over all its element's atoms, and its marks are the means around their 10% and 90% points. Its count includes its share of the bonds, so a formally empty shell has one too.", "Energies are from the valence-band top, and states are counted down to −12 eV, or −17 for P 3p and S 3p. A shell may have gaps between its marks, so its centre is a mean and needn't be a level. Weight in a distant band can pull a mark far out, and the centre too.", "The shares of the highest filled and the lowest empty state are means over any states that are degenerate with them. Those within 0.3 eV can differ, since a flatter band nearby can outweigh that state.", "The rest of the states lies in shells that aren't named, such as most elements' outer s, or in no orbital, as between the atoms. Most metals' empty p shells aren't projected on, so their neighbours' counts and shares take in part of that weight.", "These states are calculated without spin–orbit coupling, which would split Pt 5d.", "The remaining notes are on the crystal's structure and ground state.", "The gap in r²SCAN+rVV10 is typically 20 to 30% too narrow, by our tests.", "With spin–orbit coupling a gap in r²SCAN+rVV10 is usually too narrow, so it needn't be nearer the real one than the gap without."], "values": {"filled_shells": {"Pt 5d": {"electrons_per_atom": 8.7, "centre_eV": -2.32, "lower_mark_eV": -5.6, "upper_mark_eV": -0.5}, "P 3p": {"electrons_per_atom": 2.8, "centre_eV": null, "lower_mark_eV": null, "upper_mark_eV": -2.5}, "S 3p": {"electrons_per_atom": 4.4, "centre_eV": -3.47, "lower_mark_eV": -6.8, "upper_mark_eV": -0.8}}, "shares_within_0.3_eV_of_the_valence_band_top_percent": {"Pt 5d": 67, "S 3p": 22, "P 3p": 1, "the rest": 10}, "shares_within_0.3_eV_of_the_conduction_band_bottom_percent": {"S 3p": 43, "Pt 5d": 20, "P 3p": 11, "the rest": 26}, "shares_of_the_highest_filled_state_percent": {"Pt 5d": 68, "S 3p": 19, "P 3p": 1, "the rest": 12}, "shares_of_the_lowest_empty_state_percent": {"S 3p": 50, "Pt 5d": 9, "P 3p": 5, "the rest": 36}}, "structure": {"cell": {"a": 6.949, "c": 7.352}, "sites": [["Pt", "3e", 0.5, 0, 0], ["P", "2d", "1/3", "2/3", 0.3327], ["S", "2d", "1/3", "2/3", 0.5918], ["S", "6i", 0.1815, 0.8185, 0.1795]], "relaxed_in": "r²SCAN+rVV10", "starting_structure": "a calculated one, made by putting other elements into a structure from the Materials Project or the Crystallography Open Database and relaxing it with the learned potential PET-OMat"}, "ground_state": {"method": "r²SCAN+rVV10", "program": "our DFT code", "energy_above_hull_meV_per_atom": 53, "magnetic_order": "none"}, "notes_on_the_results": {"notes": ["Part of P 3p lies far down, among the s bands, which pull its lower mark down to −13.9 eV, and can pull its centre too, which comes out at −7.64 eV, so neither is given as a value."]}, "run_times": {"this_property": ["Our DFT code, r²SCAN+rVV10 single point with density of states (13 atoms, 4×4×4 k-mesh, 648-point k-mesh for the density of states): 14 s on 16 vCPUs (AMD EPYC)."]}}